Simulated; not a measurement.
{"formula": "CaTi(BO3)2", "space_group": "R-3", "property": "effective masses", "method": {"name": "r²SCAN without spin–orbit coupling or phonons, as the bare bands' conductivity masses, averaged over each edge's carriers at 300 K", "program": "The DFT code and BoltzTraP2 26.3.1"}, "notes": ["A carrier's mass is the harmonic mean over directions.", "The distance to the next band is the least at one k-point, among the states within 0.1 eV of the edge.", "Coordinates of k are in the reciprocal axes of the conventional cell.", "The remaining notes are on the crystal's structure and ground state.", "In a wide-gap oxide of Ti, V, Nb, Ta, Mo or W, the gap in r²SCAN is typically 0 to 15% below the measured edge of absorption, by our tests."], "caution": "Some of these results are doubtful; see the notes after them.", "values": {"electron_mass_mₑ": 7.3, "electron_masses_by_direction_mₑ": {"in the ab plane": 5.5, "along c": 19}, "electron_density_of_states_mass_mₑ": 14, "effective_density_of_conduction_states_at_300_K_per_cm3": 1.3e+21, "conduction_bottom_at": "zone-boundary point k = (0, 0.5, 1)", "distance_to_the_next_conduction_band_eV": 0.01, "hole_mass_mₑ": 2.1, "hole_masses_by_direction_mₑ": {"in the ab plane": 1.6, "along c": 5.7}, "hole_density_of_states_mass_mₑ": 4.7, "effective_density_of_valence_states_at_300_K_per_cm3": 2.6e+20, "valence_top_at": "zone-boundary point k = (0, 0.5, 1)", "distance_to_the_next_valence_band_eV": 0.29}, "structure": {"cell": {"a": 4.816, "c": 15.602}, "sites": [["Ca", "3a", 0, 0, 0], ["Ti", "3b", 0, 0, 0.5], ["B", "6c", 0, 0, 0.2385], ["O", "18f", 0.0273, 0.4082, 0.9071]], "relaxed_in": "r²SCAN", "starting_structure": "a calculated one, made by putting other elements into a structure from the Materials Project or the Crystallography Open Database and relaxing it with the learned potential PET-OMat"}, "ground_state": {"method": "r²SCAN", "program": "dft", "energy_above_hull_meV_per_atom": 7, "magnetic_order": "none"}, "notes_on_the_results": {"on_the_method": {"known_error": "We have no test on bands as narrow as its electrons', whose masses depend strongly on the functional, and whose real carriers often hop as small polarons, while in our tests the holes' masses of nine semiconductors were 13% off HSE06's."}}, "run_times": {"this_property": ["r²SCAN single point with band energies, 2 runs (10 atoms, 98 k-points): 12 s (bands at 114 k-points) and 17 s (bands at 196 k-points) on 4 vCPUs (AMD EPYC).", "r²SCAN single point with band energies, 3 runs (10 atoms, 98 k-points): from 6 s to 9 s (both of those: bands at 320 k-points) on 16 vCPUs (AMD EPYC), summing to 24 s.", "BoltzTraP2, band interpolation and Boltzmann transport (10 atoms, 6 bands, 553 irreducible k-points): 17 s on 4 vCPUs (AMD EPYC).", "Together these used 9.5 vCPU-minutes."]}}